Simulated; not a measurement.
{"formula": "K2LiNpS4", "space_group": "P2/m", "property": "orbital make-up of the electronic states", "method": {"name": "r²SCAN, with Löwdin's projections of the states", "program": "our DFT code", "known_error": "In our tests on 61 crystals, our DFT code and VASP agreed within 0.05 eV on a centre and 1 point on a share nine times in ten, but another choice of orbitals often changes a share by 10 to 60% of itself, and typically moves a centre by 0.1 eV, or by 0.3 for an early metal's d and 0.7 for a metal's p."}, "notes": ["Our DFT code projects the states on free atoms' orbitals, made orthogonal by Löwdin's method, and our own script averages over energy, so counts and shares are approximate.", "A shell's centre is the mean energy of the middle 80% of its filled states, over all its element's atoms, and its marks are the means around their 10% and 90% points. Its count includes its share of the bonds, so a formally empty shell has one too.", "Energies are from the valence-band top, and states are counted down to −12 eV, or −17 for K 3p, Np 6d and S 3p. A shell may have gaps between its marks, so its centre is a mean and needn't be a level. Weight in a distant band can pull a mark far out, and the centre too.", "In reality the 5f states of Np are much changed by spin–orbit coupling and by correlation, which are left out, so their figures are only a rough guide.", "The shares of the highest filled and the lowest empty state are means over any states that are degenerate with them. Those within 0.3 eV can differ, since a flatter band nearby can outweigh that state.", "The rest of the states lies in shells that aren't named, such as most elements' outer s, or in no orbital, as between the atoms. Most metals' empty p shells aren't projected on, so their neighbours' counts and shares take in part of that weight.", "The d shell of Np is wide enough to take in part of the neighbours' states, so its weight in the filled states can be too high.", "The remaining notes are on the crystal's structure and ground state.", "A partly filled 5f shell has several states in r²SCAN, and a calculation can end in one that is up to 0.1 eV per atom above the lowest, with another gap and another ranking of the magnetic orders.", "The ground state's moments on neptunium are the spins alone, without the orbital moments that spin–orbit coupling brings. The real moments on neptunium, and their order, may be quite different, or they may vanish.", "r²SCAN puts the filled 5f levels of neptunium too high and the empty ones too low, so the real gap may be much wider than r²SCAN's.", "With spin–orbit coupling a gap in r²SCAN is usually too narrow, so it needn't be nearer the real one than the gap without.", "r²SCAN can choose the wrong magnetic order, or give one to a crystal that really has none."], "values": {"filled_shells": {"K 3p": {"electrons_per_atom": 6.0, "centre_eV": -13.4, "lower_mark_eV": -13.7, "upper_mark_eV": -12.9}, "Np 6d": {"electrons_per_atom": 2.5, "centre_eV": null, "lower_mark_eV": null, "upper_mark_eV": -1.7}, "Np 5f": {"electrons_per_atom": 3.9, "centre_eV": -1.12, "lower_mark_eV": -2.0, "upper_mark_eV": -0.4}, "S 3p": {"electrons_per_atom": 4.7, "centre_eV": -1.85, "lower_mark_eV": -3.0, "upper_mark_eV": -0.8}}, "shares_within_0.3_eV_of_the_valence_band_top_percent": {"Np 5f": 65, "S 3p": 30, "Np 6d": 2, "the rest": 2}, "shares_within_0.3_eV_of_the_conduction_band_bottom_percent": {"Np 5f": 74, "S 3p": 22, "Np 6d": 1, "the rest": 3}, "shares_of_the_highest_filled_state_percent": {"Np 5f": 75, "S 3p": 24, "the rest": 1}, "shares_of_the_lowest_empty_state_percent": {"Np 5f": 78, "S 3p": 18, "the rest": 4}}, "structure": {"cell": {"a": 6.688, "b": 4.083, "c": 7.577, "beta": 107.24}, "sites": [["K", "1a", 0, 0, 0], ["K", "1e", 0.5, 0.5, 0], ["Li", "1f", 0, 0.5, 0.5], ["Np", "1g", 0.5, 0, 0.5], ["S", "2m", 0.2572, 0, 0.6963], ["S", "2n", 0.2721, 0.5, 0.302]], "relaxed_in": "r²SCAN", "starting_structure": "a calculated one from the Alexandria database"}, "ground_state": {"method": "r²SCAN", "program": "our DFT code", "energy_above_hull_meV_per_atom": 82, "magnetic_order": "antiferromagnetic"}, "notes_on_the_results": {"notes": ["Part of Np 6d lies far down, among the s bands, which pull its lower mark down to −11.7 eV, and can pull its centre too, which comes out at −4.20 eV, so neither is given as a value.", "The highest energy at which K 3p holds most of the states is −13.04 eV, and the next band begins 0.65 eV above that."]}, "run_times": {"this_property": ["Our DFT code, r²SCAN single point with density of states (16 atoms, 84 k-points, 560-point k-mesh for the density of states, spin-polarised): 2.1 min on 16 vCPUs (Intel Xeon)."]}}